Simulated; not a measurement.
{"formula": "Ba3As2", "space_group": "P-3m1", "property": "band gap", "method": {"name": "HSE06, without phonons or spin–orbit coupling, but for the values that name the coupling", "program": "dft", "known_error": "In our tests on 27 semiconductors to which it gave under 1 eV, HSE06 missed the measured gap by 0.2 eV on average."}, "values": {"band_gap_eV": 0.75, "gap_type": "indirect", "valence_top_at": "Γ", "conduction_bottom_at": "K", "least_direct_gap_eV": 0.99, "least_direct_gap_at": "K", "band_gap_with_spin_orbit_eV": 0.74}, "structure": {"cell": {"a": 5.563, "c": 6.985}, "sites": [["Ba", "1a", 0, 0, 0], ["Ba", "2d", "1/3", "2/3", 0.3026], ["As", "2d", "1/3", "2/3", 0.7849]], "relaxed_in": "r²SCAN+rVV10", "starting_structure": "a calculated one from the Alexandria database"}, "ground_state": {"method": "r²SCAN+rVV10", "program": "dft", "energy_above_hull_meV_per_atom": 25, "band_gap_eV": 0.47, "magnetic_order": "none"}, "notes_on_the_results": {"notes": ["The gap with spin–orbit coupling is HSE06's, less the 0.01 eV that the coupling takes from the gap in r²SCAN on this structure.", "The remaining notes are on the crystal's structure and ground state.", "The crystal lies 25 meV per atom above another structure of this formula, one built by analogy with a form of Ba₃P₂, in space group I-42d."]}, "run_times": {"this_property": ["HSE06 single point with band energies (5 atoms, 100 k-points, bands at 2 k-points): 13 s on 16 vCPUs (AMD EPYC).", "r²SCAN single point, 2 runs (5 atoms): 4 s (4×4×4 k-mesh) and 7 s (288 k-points) on 4 vCPUs (AMD EPYC).", "r²SCAN single point with band energies, 3 runs (5 atoms, 144 k-points): from 7 s (bands at 17 k-points) to 10 s (bands at 105 k-points) on 4 vCPUs (AMD EPYC), summing to 24 s.", "r²SCAN+SOC single point with band energies (5 atoms, 100 k-points, with a search for the band edges over many further k-points): 4 s on 16 vCPUs (AMD EPYC).", "Together these used 6.9 vCPU-minutes.", "Of these, the runs added for a study of the band edges with spin–orbit coupling (methods run: r²SCAN, r²SCAN+SOC) used 3.4 vCPU-minutes.", "A calculation may also rest on runs that weren't added for it."]}}